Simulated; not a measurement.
{"formula": "LaPdAl2", "space_group": "Cmcm", "property": "surface energy and work function", "of": {"face": "(0 0 1)", "termination": "Al, with LaPd at 1.36 Å beneath it as cut"}, "method": {"name": "r²SCAN on a slab", "program": "dft", "known_error": "In our r²SCAN tests, work functions were 0.2 eV too low on average and up to 0.7 (37 faces of 16 crystals), and five elements' mean surface energies within 21% of measurement; compounds' are untested."}, "notes": ["The surface stress is rough: in our test on one face of a metal, it went from 0.8 to 1.9 N/m with the mesh and the thickness.", "The cut breaks 16.5 La–Al (3.32 Å), 8.2 Al–Al (2.92 Å), 8.2 Pd–Al (2.54 Å) and 4.1 La–La (3.76 Å) bonds per nm², for the two new faces together.", "The slab is bare and stoichiometric. A learned potential (PET-OMat) chose its cut and starting positions, from which r²SCAN relaxed it. A reconstruction may have been missed, and no other thickness was tried."], "values": {"surface_energy_J_per_m2": 1.41, "work_function_eV": 3.89, "tensile_surface_stress_averaged_over_directions_N_per_m": 1.4, "outer_atoms_move_out_from_slab_middle_A": {"Al": -0.19}}, "structure": {"cell": {"a": 4.255, "b": 11.4, "c": 7.091}, "sites": [["La", "4c", 0, 0.0551, 0.25], ["Pd", "4c", 0, 0.7832, 0.25], ["Al", "8f", 0, 0.3299, 0.0579]], "relaxed_in": "r²SCAN", "starting_structure": "a calculated one from the Alexandria database", "slab": {"atoms": 16, "thickness_A": 14.2, "surface_cell": {"a": 4.25, "b": 6.08, "gamma": 69.5}}}, "ground_state": {"method": "r²SCAN", "program": "dft", "energy_above_hull_meV_per_atom": 5, "magnetic_order": "none"}, "run_times": {"this_property": ["The learned potential PET-OMat, first guess at the structure, which DFT may not use (8 atoms): 9 s on 4 vCPUs (AMD EPYC).", "The learned potential PET-OMat, screening and relaxations of candidate slabs, 3 runs (at most 112 atoms): from 29 s (1 face) to 2.1 min (13 faces) on 16 vCPUs (Intel Xeon), summing to 3.2 min.", "r²SCAN relaxation in a fixed cell, 3 runs (cell with vacuum): from 50 s (24 atoms, 54 k-points, 5 steps) to 56 s (16 atoms, 81 k-points, 5 steps) on 16 vCPUs (Intel Xeon), summing to 2.6 min.", "r²SCAN single point, 6 runs: from 9 s (8 atoms, 1,690 k-points) to 24 s (40 atoms, 40 k-points, cell with vacuum) on 16 vCPUs (AMD EPYC), summing to 97 s.", "Together these used 2.0 vCPU-hours.", "These runs were for 3 cuts of its faces together."]}}